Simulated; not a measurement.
{"formula": "Ba2Cu3O2Se2", "space_group": "I4/mmm", "property": "electric field gradients and quadrupole couplings", "method": {"name": "r²SCAN", "program": "dft", "known_error": "In our tests on 74 crystals, none a known magnet or with a U, 83 quadrupole couplings lay typically 10% from the measured ones, but small ones can be far off, and in four salts with nearly degenerate d orbitals Fe's Mössbauer splittings were mostly 1.6 to 3 times too large."}, "notes": ["The gradients are those of the magnetic state, whose order, uneven filling of the orbitals or slight distortion can give a site a gradient or an asymmetry that the structure's symmetry forbids. An NQR line leaves out the hyperfine field of that order, which would split it.", "The remaining notes are on the crystal's structure and ground state.", "r²SCAN binds monovalent Cu in oxides too weakly against divalent Cu and the metal, by about 0.1 eV for each Cu atom in our test against measurement. So it makes Cu₂O unstable against CuO and Cu, though the real one is stable."], "caution": "Some of these results are doubtful; see the notes after them.", "values": {"sites": null}, "structure": {"cell": {"a": 4.062, "c": 20.088}, "sites": [["Ba", "4e", 0, 0, 0.4105], ["Cu", "2a", 0, 0, 0], ["Cu", "4d", 0, 0.5, 0.25], ["O", "4c", 0, 0.5, 0], ["Se", "4e", 0, 0, 0.1782]], "relaxed_in": "r²SCAN", "starting_structure": "a calculated one from the Alexandria database"}, "ground_state": {"method": "r²SCAN", "program": "dft", "energy_above_hull_meV_per_atom": 20, "magnetic_order": "antiferromagnetic"}, "notes_on_the_results": {"notes": ["The gradients are for atoms at rest. Vzz is the tensor's principal value of largest size, in 10²¹ V/m², and η its asymmetry. C_Q is the size of eQVzz/h, for ⁶³Cu, which has spin 3/2 and Q = −220 mb (Stone, IAEA, INDC(NDS)-0833, 2021). A site's number counts its element's sites in the structure's order. None is given as a value, since a gradient at Cu didn't settle.", "The gradient at Cu1 didn't settle, since its Vzz of about −0.20 changes by 0.05 on a coarser mesh of k-points.", "At Cu2, Vzz = +0.91 along c and η = 0, so ⁶³Cu has C_Q = 4.85 MHz and its NQR line at 2.43 MHz. A coarser mesh of k-points changes it by 5%.", "By Löwdin's projections, Cu2's d orbitals hold 9.82 electrons, and dxy + dx²−y² − (dxz + dyz)/2 − dz² is +0.02, with z along the axis of Vzz. These counts move charge from anions to cations, so they compare only between sites with like neighbours, and to about 0.03 electron. A positive imbalance makes Vzz more positive, but uneven p orbitals, which aren't counted, often outweigh it.", "Vzz at other sites: Ba −5.96, O +11.4, Se +1.03.", "At another element's site that isn't called unsure, a coarser mesh of k-points may change the gradient by up to a quarter, or by 0.04 × 10²¹ V/m² where it is small.", "The remaining notes are on the crystal's structure and ground state.", "Only some starts reach its moments, and DFT often gives such a metal moments that the real one lacks, so this one's may not be real."]}, "run_times": {"this_property": ["r²SCAN single point with electric field gradients, 2 runs (18 atoms, spin-polarised): 77 s (280 k-points) and 2.1 min (576 k-points) on 16 vCPUs (AMD EPYC).", "r²SCAN single point (18 atoms, 280 k-points, spin-polarised): 63 s on 16 vCPUs (AMD EPYC).", "Together these used 71 vCPU-minutes."]}}